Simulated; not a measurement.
{"formula": "BaRu3O12", "space_group": "R3c", "property": "Bader charges", "method": {"name": "r²SCAN, with Bader's analysis of the density", "program": "our DFT code", "known_error": "In our tests on over 100 crystals, our DFT code's and VASP's mean charges of an element differed by 0.01 e in the median, and by about 0.3 e at most, in perchlorates, where our DFT code's match a calculation with all the electrons."}, "notes": ["Sites are numbered by element in the order of the structure's list, and are given only where an element's atoms differ by 0.05 e or more.", "A Bader charge is not an oxidation state: in a salt it's usually smaller, and in an alloy it also counts how the atoms share the space.", "Our own script averages the atoms' charges, and gives any maximum of the density on a bond between two like atoms of a non-metal or metalloid to those atoms.", "Electrons between the atoms, as in an electride, count as an atom's unless the density has a maximum there.", "The remaining notes are on the crystal's structure and ground state.", "Without a U, r²SCAN can turn an insulating oxide or halide with moments into a metal.", "r²SCAN can give a metal moments that are too large, or that the real one lacks, and can choose the wrong order."], "caution": "The crystal's structure or ground state is in some doubt; see the notes after the results.", "structure": {"cell": {"a": 8.869, "c": 31.232}, "sites": [["Ba", "6a", 0, 0, 0], ["Ru", "18b", 0.01, 0.318, 0.1051], ["O", "18b", 0.0273, 0.4727, 0.8175], ["O", "18b", 0.0686, 0.2346, 0.0629], ["O", "18b", 0.0915, 0.5375, 0.0978], ["O", "18b", 0.093, 0.5397, 0.4468]], "relaxed_in": "r²SCAN", "starting_structure": "a calculated one from the Alexandria database"}, "values": {"mean_charges_e": {"Ba": 1.7, "Ru": 2.32, "O": -0.72}, "charges_of_unlike_sites_e": {"O1": -0.74, "O2": -0.79, "O3": -0.73, "O4": -0.62}, "mean_basin_volumes_Å3": {"Ba": 24.0, "Ru": 12.1, "O": 18.8}}, "ground_state": {"method": "r²SCAN", "program": "our DFT code", "energy_above_hull_meV_per_atom": 123, "magnetic_order": "ferromagnetic", "kind_of_order_is_decided_in_this_method": false}, "notes_on_the_results": {"notes": ["The basins leave out 19% of the cell, where the density is under 0.001 electrons per bohr³.", "The remaining notes are on the crystal's structure and ground state.", "The magnetic order is undecided, since the lowest states are too close to rank with confidence.", "The ground state's Fermi level lies about 0.1 eV above a gap of about 2.6 eV, with 4 electrons between them for every 32 atoms."]}, "run_times": {"this_property": ["Our DFT code, r²SCAN single point with Bader charges (32 atoms, 196 k-points, spin-polarised): 2.6 min on 16 vCPUs (Intel Xeon)."]}}